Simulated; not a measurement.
{"formula": "La4PtO7", "space_group": "C2/m", "property": "electric field gradients and quadrupole couplings", "method": {"name": "r²SCAN", "program": "dft", "known_error": "In our tests on 74 crystals, 83 quadrupole couplings of various elements lay typically 10% from the measured ones, and within 25% four times in five, though small ones can be far off."}, "notes": ["The gradients are for atoms at rest. Vzz is the tensor's principal value of largest size. A coupling is the size of eQVzz/h, for the isotope's tabulated quadrupole moment Q (Stone, IAEA, INDC(NDS)-0833, 2021). A site's number counts its element's sites in the structure's order.", "Spin–orbit coupling is left out, which can move the gradients at and beside Pt. In our tests it moved some heavy elements' by next to nothing, and Bi's in Bi₂Se₃ by over half."], "caution": "Some of these results are doubtful; see the notes after them.", "values": {"sites": {"La1": {"Vzz_1e21_V_per_m2": -8.27, "asymmetry": 0.53, "Vzz_axis": "along b", "isotope": "139La", "quadrupole_coupling_size_MHz": 41.2, "highest_NQR_line_MHz": 8.57}, "La2": {"Vzz_1e21_V_per_m2": 11.4, "asymmetry": 0.84, "Vzz_axis": "at 67° to its shortest bond (to O)", "isotope": "139La", "quadrupole_coupling_size_MHz": 56.5, "highest_NQR_line_MHz": 11.2}, "Pt": {"Vzz_1e21_V_per_m2": null}, "O1": {"Vzz_1e21_V_per_m2": 16.3, "asymmetry": 0.14, "isotope": "17O", "quadrupole_coupling_size_MHz": 10.1, "highest_NQR_line_MHz": 3.02}, "O2": {"Vzz_1e21_V_per_m2": 9.54, "asymmetry": 0.03, "isotope": "17O", "quadrupole_coupling_size_MHz": 5.91, "highest_NQR_line_MHz": 1.77}, "O3": {"Vzz_1e21_V_per_m2": 0.97, "asymmetry": 0.17, "isotope": "17O", "quadrupole_coupling_size_MHz": 0.603, "highest_NQR_line_MHz": 0.18}, "O4": {"Vzz_1e21_V_per_m2": 0.99, "asymmetry": 0.27, "isotope": "17O", "quadrupole_coupling_size_MHz": 0.612, "highest_NQR_line_MHz": 0.181}}}, "structure": {"cell": {"a": 13.441, "b": 4.053, "c": 9.372, "beta": 132.99}, "sites": [["La", "4i", 0.2497, 0, 0.8395], ["La", "4i", 0.4159, 0, 0.6142], ["Pt", "2a", 0, 0, 0], ["O", "2b", 0, 0.5, 0], ["O", "4i", 0.0893, 0, 0.891], ["O", "4i", 0.2022, 0, 0.5525], ["O", "4i", 0.3693, 0, 0.3067]], "relaxed_in": "r²SCAN", "starting_structure": "a calculated one, made by putting other elements into a structure from the Materials Project or the Crystallography Open Database and relaxing it with the learned potential PET-OMat"}, "ground_state": {"method": "r²SCAN", "program": "dft", "energy_above_hull_meV_per_atom": 14, "magnetic_order": "none"}, "notes_on_the_results": {"notes": ["In 10²¹ V/m², Vzz comes out as −16.5 (asymmetry 0.67) at Pt. That isn't given as a value, since it's what is left of large parts that cancel, on which our codes have disagreed.", "Where the asymmetry is near 1, Vzz's sign and axis say little.", "The remaining notes are on the crystal's structure and ground state.", "The crystal lies 14 meV per atom above another structure of this formula, one built by analogy in space group P-1.", "In our tests on compounds of Rh, Ir, Pd, Pt or Au with oxygen or a halogen, so narrow a gap in r²SCAN was typically 45 to 65% narrower than HSE06's, which may itself be too wide."]}, "run_times": {"this_property": ["r²SCAN single point with electric field gradients (12 atoms, 192 k-points): 18 s on 4 vCPUs (AMD EPYC)."]}}